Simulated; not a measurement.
{"formula": "Cu2RuGa", "space_group": "P4/mmm", "property": "magnetic moments under pressure", "method": {"name": "r²SCAN, from cells of slightly less and more volume with the shape and atoms relaxed, at 0 K", "program": "dft", "known_error": "In our tests of r²SCAN on three strongly magnetic metals, the net moment's fall with pressure was within 12% of the measured one in two of them, but three times too small in YFe₂, and in 29 crystals whose d ln m/d ln V was 1 or more, another meta-GGA found no magnetic order in half, and typically differed by a factor of two in the rest."}, "notes": ["The remaining notes are on the crystal's structure and ground state.", "r²SCAN can give a metal moments that are too large, or that the real one lacks, and can choose the wrong order."], "caution": "The crystal's structure or ground state is in some doubt; see the notes after the results.", "structure": {"cell": {"a": 3.595, "c": 3.942}, "sites": [["Cu", "2e", 0, 0.5, 0.5], ["Ru", "1a", 0, 0, 0], ["Ga", "1c", 0.5, 0.5, 0]], "relaxed_in": "r²SCAN", "starting_structure": "a calculated one from the Alexandria database"}, "values": {"log_moment_slope_with_log_volume": 1.94, "hydrostatic_bulk_modulus_GPa": 181}, "ground_state": {"method": "r²SCAN", "program": "dft", "energy_above_hull_meV_per_atom": 61, "magnetic_order": "ferromagnetic"}, "notes_on_the_results": {"notes": ["With 2% less and more volume (steps of 0.02 in ln V), and the shape and atoms relaxed, in the same magnetic order, the pressure changes by +3.80 and −3.44 GPa, which is a bulk modulus of 181 GPa. Each 1% of volume changes a by 0.31% and c by 0.39%.", "The integral of the spin density's size, which is 0.24 μB per atom, changes by −3.96% when squeezed and by +3.80% when stretched, so d ln m/d ln V is 1.94. The net moment changes by −0.025 and +0.023 μB per formula unit.", "The remaining notes are on the crystal's structure and ground state.", "The ground state leaves out spin–orbit coupling, which is strong on Ru, and can change or remove the moments, and with them the order and any gap."]}, "run_times": {"this_property": ["r²SCAN relaxation in a fixed cell, 7 runs (4 atoms, 4,056 k-points, spin-polarised, 1 step): 8 to 20 s each on 16 vCPUs, summing to 1.7 min."]}}